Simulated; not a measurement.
{"formula": "TlAcS2", "space_group": "R-3m", "property": "refractive index and optical absorption", "method": {"name": "r²SCAN+rVV10 by independent particles, moved to HSE06's gap, without excitons, local fields, phonons or spin–orbit coupling", "program": "dft", "known_error": "In our tests on 54 crystals with direct gaps over 1.2 eV, it missed the refractive index measured below the gap by 3% on average, while Abbe numbers were about a quarter too high, and absorption near the edge was often only half the measured."}, "notes": ["If p, d or f levels of Tl form a band edge, spin–orbit coupling mixes them, which can shrink the spread between polarisations.", "The onsets share the error of HSE06's gap. In our tests on 150 semiconductors to which it gave 1 to 4 eV, HSE06 missed the measured gap by 0.3 eV on average, and was up to about 1 eV too narrow in ionic ones.", "Coordinates of k are in the reciprocal axes of the conventional cell.", "The remaining notes are on the crystal's structure and ground state.", "The gap in r²SCAN+rVV10 is typically 20 to 30% too narrow, by our tests."], "caution": "Some of these results are doubtful; see the notes after them.", "values": {"refractive_index_at_long_wavelengths": 2.47, "electronic_permittivity": 6.11, "refractive_index_at_589_nm": 2.64, "refractive_index_at_589_nm_by_polarisation": {"across c": 2.65, "along c": 2.63}, "birefringence_at_long_wavelengths": 0.015, "birefringence_at_589_nm": 0.016, "abbe_number": 11, "onset_of_direct_absorption_at_1_per_μm_eV": 3.31, "onset_above_band_gap_eV": 0.46, "onset_of_direct_absorption_at_10_per_μm_eV": 3.92, "direct_absorption_at_589_nm_per_μm": 0, "efficiency_of_an_ideal_solar_cell_0.5_μm_thick_by_direct_absorption_percent": 3.4}, "structure": {"cell": {"a": 4.41, "c": 21.95}, "sites": [["Tl", "3a", 0, 0, 0], ["Ac", "3b", 0, 0, 0.5], ["S", "6c", 0, 0, 0.2383]], "relaxed_in": "r²SCAN+rVV10", "starting_structure": "a calculated one from the Alexandria database"}, "ground_state": {"method": "r²SCAN+rVV10", "program": "dft", "energy_above_hull_meV_per_atom": 44, "magnetic_order": "none"}, "notes_on_the_results": {"notes": ["Every transition is moved up by 0.31 eV, which makes the least direct gap 2.84 eV, as in HSE06. That is also its band gap.", "The transition across r²SCAN+rVV10's least direct gap, at the zone-boundary point k = (0, 0, 1.5), is allowed: its Kane energy 2|p|²/m is 1.62 eV, as a mean over polarisations (0.00 across c and 4.9 along c).", "Direct absorption that is under 1 per μm, but can still matter in a thick piece, begins at the least direct gap of 2.84 eV.", "Some polarisation reaches 1 per μm at 2.92 eV, and at 3.39 eV all of them do, a spread of 0.47 eV. By axis, it is first reached at 3.39 eV across c and 2.92 eV along c.", "Up to 10 eV, the mean ε₂, smoothed by 0.1 eV, has peaks of 15 at 5.1 eV, 3.8 at 8.2 eV and 3.8 at 9.6 eV.", "Sunlight (AM1.5G) offers 2.8 mA/cm² above the band gap of 2.84 eV, of which a film 500 nm thick on a mirror, with no reflection at its front, absorbs 1.5. With only the radiative loss of a perfect absorber with that gap, a film's efficiency would be 3.4%.", "Spin–orbit coupling, which is left out, narrows the least direct gap by 0.14 eV, and may move the onsets by as much. The Abbe number would be lower, with the edge so near to blue light."]}, "run_times": {"this_property": ["HSE06 single point with band energies (4 atoms, 108 k-points, bands at 5 k-points): 14 s on 16 vCPUs (AMD EPYC).", "r²SCAN+rVV10 single point with independent-particle optics, 2 runs (4 atoms, 196 k-points): 19 s (1 k-point for the optics, 22 empty bands) and 4.2 min (35 empty bands, k·p interpolation between the k-points) on 4 vCPUs (AMD EPYC).", "Together these used 22 vCPU-minutes."]}}